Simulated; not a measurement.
{"formula": "CaRh6Ge3Si", "space_group": "P-6m2", "property": "relaxed structure and formation energy", "method": {"name": "r²SCAN", "program": "dft", "known_error": "On alloys and other crystals with few anions or none in our tests, it missed measured formation enthalpies by 0.05 eV per atom and volumes by 1.5% on average. Its competing phases and elements may have used any of our builds. Put on one zero, their energies agreed within 0.13 meV per atom in nine of ten, but about one magnetic run in fifty ended in another state."}, "notes": ["A learned potential took the relaxation's first steps, and DFT finished it. No distortion of lower symmetry was looked for, except any that an order of spins or orbitals brings, so the crystal may be unstable against one.", "The hull is built from a list of measured and predicted phases of these elements, in the same method. Most of those were relaxed by a learned potential and then loosely by DFT, which in a few left the potential's cell as it was.", "In our tests the cohesive energies of 22 transition metals missed by 0.4 eV per atom on average, and a compound carries its elements' errors in proportion.", "The states at the Fermi level are averaged over about 0.1 eV.", "A label such as Rh1 counts that element's sites, in the structure's order.", "The formation energy is relative to fcc Ca, fcc Rh, diamond Ge and diamond Si.", "Our list of phases has no other structure of this formula, so none was compared."], "structure": {"cell": {"a": 7.123, "c": 3.785}, "sites": [["Ca", "1a", 0, 0, 0], ["Rh", "3j", 0.5311, 0.4689, 0], ["Rh", "3k", 0.2033, 0.7967, 0.5], ["Ge", "3k", 0.8032, 0.1968, 0.5], ["Si", "1c", "1/3", "2/3", 0]], "relaxed_in": "r²SCAN", "before_relaxation": {"source": "a guess, made by putting other elements into another crystal's structure, and relaxing or resizing it with learned potentials", "space_group": "P-6m2", "cell": {"a": 7.109, "c": 3.801}, "sites": [["Ca", "1a", 0, 0, 0], ["Rh", "3j", 0.5307, 0.4693, 0], ["Rh", "3k", 0.2035, 0.7965, 0.5], ["Ge", "3k", 0.8038, 0.1962, 0.5], ["Si", "1c", "1/3", "2/3", 0]]}}, "values": {"formation_energy_eV_per_atom": -0.797, "energy_above_hull_meV_per_atom": 0, "cohesive_energy_eV_per_atom": 5.44, "band_gap_eV": 0.0, "states_at_fermi_level_per_eV_per_atom": 0.4, "unenhanced_sommerfeld_coefficient_mJ_per_K2_per_mol_of_atoms": 0.94, "density_g_per_cm3": 9.02, "volume_Å3_per_atom": 15.12, "magnetic_order": "none", "dimensions_of_bonding": 3, "is_polar": false, "nearest_neighbours_Å": {"Rh–Si": 2.44, "Rh–Ge": 2.47, "Ca–Ge": 3.08}, "neighbours": {"Ca": "6 Ge at 3.08 Å and 6 Rh at 3.14 Å", "Rh1": "1 Si at 2.44 Å, 4 Ge at 2.53 Å and 6 Rh (4 at 2.86 and 2 at 2.90 Å)", "Rh2": "2 Ge at 2.47 Å, 2 Si at 2.48 Å, 6 Rh (2 at 2.78 and 4 at 2.86 Å) and 2 Ca at 3.14 Å", "Ge": "6 Rh (2 at 2.47 and 4 at 2.53 Å), 2 Ge at 2.92 Å and 2 Ca at 3.08 Å", "Si": "9 Rh (3 at 2.44 and 6 at 2.48 Å) [tricapped trigonal prism]"}, "shortest_distances_of_other_pairs_Å": {"Ca–Ca": 3.79, "Si–Si": 3.79}, "lowest_mixture_of_other_formulas": [{"formula": "CaRh6Ge4", "space_group": "P-6m2", "share_of_atoms": 0.75, "formation_energy_eV_per_atom": -0.705, "structure_is_from": "OQMD"}, {"formula": "CaRh6Si4", "space_group": "P-6m2", "share_of_atoms": 0.25, "formation_energy_eV_per_atom": -0.959, "structure_is_from": "OQMD"}], "energy_above_that_mixture_meV_per_atom": -29}, "notes_on_the_results": {"notes": ["The relaxed crystal is itself among the listed phases, one built by analogy with a form of CaRh₆SiAs₃.", "No lower state came from starting with parallel spins."]}, "run_times": {"relaxation_and_ground_state": ["The learned potential PET-MAD, first guess at the structure, which DFT may not use (11 atoms): 15 s on 4 vCPUs (AMD EPYC).", "r²SCAN single point, 5 runs (11 atoms): from 10 s (225 k-points, light settings) to 23 s (637 k-points) on 4 vCPUs (AMD EPYC), summing to 91 s.", "r²SCAN relaxation (11 atoms, 270 k-points, 4 steps): 27 s on 4 vCPUs (AMD EPYC).", "r²SCAN single point with band energies (11 atoms, 396 k-points, bands at 128 k-points): 16 s on 16 vCPUs (AMD EPYC).", "Together these used 13 vCPU-minutes."]}}